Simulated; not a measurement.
{"formula": "Cs2LiAl3F12", "space_group": "R-3m", "property": "point defect", "of": {"defect": "Mg on Li's site"}, "method": {"name": "HSE06 supercell at one k-point, with the atoms held where r²SCAN left them after a search in PBEsol, and corrected for its size", "program": "VASP 6.6.1, with our DFT code for the band gap and the permittivities, and pydefect 0.10.1 for the correction"}, "notes": ["Charges from +1 to −1 were calculated, in a supercell of 72 atoms whose images lie 9.9 Å apart. There, at one mean-value k-point, away from Γ, VASP relaxed eight defect structures with PBEsol, and then, with r²SCAN, the best at each charge that the defect held. A relaxation stops, often at its first step in the second functional, once it is predicted to gain under 4 meV more in the first or 8 meV in the second, and that gain is counted. One that runs out of steps may have up to 50 meV left. The size correction (after Kumagai and Oba) uses a static permittivity of 5.5 to 8.2 by axis.", "This Mg has its usual valence at a charge of +1, so at −1 the last electrons may be trapped on the host's atoms beside it, or lie in its own 3s shell. Only the nearest neighbours are listed, so longer bonds may be left out.", "The remaining notes are on the crystal's structure and ground state.", "The gap of a halide in r²SCAN is typically 25 to 35% too narrow, by our tests."], "caution": "Some of these results are doubtful; see the notes after them.", "values": {"host_band_gap_eV": 9.62, "stable_charges": null, "transition_levels": [{"charges": "+1/-1", "above_valence_band_eV": null, "below_conduction_band_eV": null}]}, "structure": {"cell": {"a": 6.974, "c": 17.488}, "sites": [["Cs", "6c", 0, 0, 0.373], ["Li", "3a", 0, 0, 0], ["Al", "9d", 0.5, 0, 0.5], ["F", "18h", 0.1255, 0.8745, 0.1821], ["F", "18h", 0.1385, 0.8615, 0.9317]], "relaxed_in": "r²SCAN", "starting_structure": "a measured one from the Crystallography Open Database"}, "ground_state": {"method": "r²SCAN", "program": "our DFT code", "energy_above_hull_meV_per_atom": 0, "magnetic_order": "none"}, "notes_on_the_results": {"notes": ["VASP then ran HSE06 on three of the defect's structures and on the perfect cell, with the atoms held. Those are the states that were stable in r²SCAN or might become so, and the hybrid hasn't tested any other charge. The valence-band top is the perfect cell's highest level, moved by r²SCAN's step from its k-point to the true top, and the gap of 9.6 eV is HSE06's by our DFT code.", "As the Fermi level rises through the gap, the defect's charge seems to go from +1 to −1. (+1/−1) isn't settled: at a charge of 0, the study in r²SCAN, with self-interaction taken out, traps its electron, and the hybrid binds it less than that study does, and by under 0.6 eV if at all, on a structure from that study. Whatever that state's energy, the charges +1 and −1 cross 8.72 eV above the valence-band top and 0.90 eV below the conduction-band bottom, so the donor level is at least that deep. The charge of −1 may not be stable at all, since the state at a charge of 0 may lie lower.", "Counting from the valence-band top, the study from r²SCAN's energies, in the same gap, has (+1/0) at 8.70 eV; (0/−1) at 8.90 eV. That study's energy at a charge of 0 isn't plain r²SCAN's, whose self-interaction tends to spread a carrier. The trapped electron's energy is taken from its orbital, as calculated in the same structure without that carrier. Not all of that study's levels are settled.", "At a charge of +1, it has 6 F at 2.00 Å, where Li had 6 F at 2.06 Å. At a charge of −1, it has 6 F at 1.96 to 2.06 Å, where Li had 6 F at 2.06 Å, and one F atom has moved 1.9 Å off its site.", "With self-interaction taken out, the study in r²SCAN traps an electron 0.91 eV from the conduction-band bottom, at a charge of 0. Methods can differ by half an eV or more on such a carrier, even on one structure.", "At a charge of −1 the extra electrons spread widely from each of the search's usual starting structures that settled in PBEsol, whose conduction band lies too low. So two distorted starting structures were relaxed again at a k-point where that band lies 0.93 eV higher. The lowest structure that kept those electrons localised was relaxed in r²SCAN at the usual k-point, and kept them there too.", "These further numbers aren't settled. A state at a charge of 0 isn't counted, since a carrier is bound less than in r²SCAN with its self-interaction taken out. If it is counted, then by HSE06's own states, at +1, 0 and −1, (+1/0) lies 0.31 eV inside the conduction band.", "HSE06 often makes so wide a gap too narrow, by a few tenths of an eV or, in the widest, by over 2 eV, so levels may lie further from one edge or both than is given, and one just inside the true gap may be missed."], "on_the_method": {"known_error": "Twenty donors' levels were 0.13 eV from measured ones on average, but the eight deeper than 0.1 eV were 0.3 off and the worst 1.2."}}, "run_times": {"this_property": ["Our DFT code, r²SCAN single point (18 atoms, 50 k-points): 7 s on 4 vCPUs (AMD EPYC).", "Our DFT code, HSE06 single point with band energies (18 atoms, 3×3×3 k-mesh, bands at 1 k-point): 25 s on 16 vCPUs (AMD EPYC).", "Our DFT code, r²SCAN single point with band energies (18 atoms, 108 k-points, bands at 4 k-points): 10 s on 4 vCPUs (AMD EPYC).", "Our DFT code, r²SCAN DFPT Γ-point phonons, permittivity and Born charges with their ground state (18 atoms, 50 k-points, further k-points of its own for the field's response): 27 s on 16 vCPUs (AMD EPYC).", "pydefect, finite-size charge corrections, 14 runs: 2 to 5 s each on 4 vCPUs, summing to 37 s.", "Its runs, timed or not, include those on the perfect crystal, and the semilocal search for the defect's structures."]}}